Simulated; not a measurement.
{"material": "amorphous SiO₂/largely crystalline HfO₂ with an oxide layer of 75% Nb and 25% Mg", "family": "dipole layers between amorphous silica and largely crystalline hafnia", "design": {"dopant": "Mg", "codopant": "Nb", "share": 75}, "added_cations_1e14_per_cm2": {"Mg": 1.81, "Nb": 5.44}, "method": "Learned potentials made this structure. NEP89 quenched the two films, and PET-MAD relaxed them, and then, with every mass set to 25 u, melted the middle of the stack at 5000 K, held it at 3200 K for 4.5 ps, cooled it to 1400 K in 9 ps and then to 100 K, and relaxed it. r²SCAN at 500 eV (PAW, Γ point, dipole correction) then relaxed it for up to 12 steps, towards 0.12 eV/Å. Atoms tagged 0 stayed where the potentials put them, and those tagged 2 moved as one body. The undoped stacks' and crystalline oxides' values were calculated beforehand in the DFT code, with the same PAW files. A threshold shift is the vacuum step of a blank, which is the same stack with a layer of HfO₂, less this stack's.", "check_against_measurements": "This method missed its check: for six elements, differences between mean shifts were 0.32 V off, where 0.25 was allowed and predicting no change gives 0.44. That supports a large change's direction, and not its size. The other quantities are unchecked. No measured shift was compared for Nb.", "limits": "There is no silicon channel, gate metal or fixed charge, and the layer was put at the interface by hand. The potentials have no explicit long-range electrostatics. PET-MAD's energies favour large dipoles more than r²SCAN's do, so it probably exaggerates differences between layers. The slab's free faces can set its gap. The melt's height is fixed by an assumed volume for each oxide, which the added thickness mostly repeats.", "note": "This is one small glass. Its step scatters from glass to glass by 0.6 to 1.2 V, depending on the layer, so only the mean of many is a prediction. A state's shares are as the DFT code divides it among the atoms, and another division would give other shares.", "zero_of_the_shifts": "The blank only adds HfO₂ to HfO₂, which should shift nothing, yet its vacuum step lies 0.26 ± 0.05 V from that of the stack with no layer, for an unknown cause. So the zero of these shifts is unsure by about that much, and those from the blank were mostly more negative than the measured ones. This layer's mean shift is negative from the blank and positive from the stack with no layer, so the calculation doesn't show which way it moves a threshold.", "threshold_shift_of_all_cells_V": {"mean": -0.23, "standard_error": 0.07, "cells": 128, "mean_from_the_stack_with_no_layer": 0.035}, "r2SCAN": {"vacuum_step_hafnia_less_silica_eV": 0.198, "slab_gap_eV": 2.932, "highest_filled_state_shares": {"O": 0.95, "Si": 0.0, "Hf": 0.05, "Nb": 0.0, "Mg": 0.0}, "lowest_empty_state_shares": {"O": 0.31, "Si": 0.01, "Hf": 0.03, "Nb": 0.65, "Mg": 0.0}, "threshold_shift_V": -1.493, "largest_force_left_eV_per_angstrom": 0.039, "dopants": {"Mg": {"effective_coordination_number": 3.9, "oxygen_bond_angstrom": 1.977, "share_of_its_oxygens_on_Si": 0.62, "share_of_its_oxygens_on_Hf": 0.0}, "Nb": {"effective_coordination_number": 4.67, "oxygen_bond_angstrom": 1.929, "share_of_its_oxygens_on_Si": 0.31, "share_of_its_oxygens_on_Hf": 0.66}}, "Si_O_Si_bridges": 40, "oxygens_on_one_Si": 16, "O_O_bonds": 0}, "structure_from_the_learned_potentials": {"cell_angstrom": [10.5, 10.5, 29.0], "elements": "O O Si O O O O Si O O O Si O O O Si O Si Si O O O O O O O Si O Si Si O O O Si O O Si O Si O Si O O O O Si O O Si O Si O O O O Si O O Si O O Si Si O O Si Si O Si Si O O O O Hf O O O O O O O O O Hf Hf O Hf Hf O O Hf O Hf O O O Hf O Hf Hf O O O O O O Hf Hf O O O Hf Hf O O Hf O Hf O O Hf O O O Hf O O O O Hf Hf O Hf O O O Hf O O O O Hf Hf Nb O O Nb O O O O O O O Nb O O O O Nb Mg O O Mg O Nb Nb O", "tags": "1000100110000110010010110010011010101111100110011111001110000100111100112212111222122212111221121121212122212211121212112222122111122211211121211111111111111111111111111", "positions_angstrom": [[6.401, 9.133, 9.871], [10.329, 9.98, 5.469], [3.38, 1.358, 6.172], [6.757, 5.049, 8.366], [1.051, 9.842, 9.862], [6.169, 8.656, 5.669], [4.841, 9.188, 7.851], [1.583, 6.363, 13.1], [1.245, 6.341, 14.668], [3.032, 5.545, 5.244], [8.821, 7.913, 5.545], [7.364, 7.682, 6.212], [7.902, 3.769, 6.397], [7.876, 6.993, 10.269], [2.878, 1.702, 10.218], [0.332, 0.782, 6.287], [10.494, 8.426, 7.577], [4.169, 2.058, 9.16], [10.331, 9.633, 8.666], [9.469, 2.91, 8.393], [9.326, 4.831, 10.328], [4.723, 3.605, 8.993], [4.766, 5.875, 10.491], [5.35, 0.976, 9.436], [10.488, 4.592, 6.689], [1.016, 7.548, 5.278], [10.116, 3.623, 9.691], [3.54, 8.05, 5.906], [9.413, 3.357, 6.832], [4.654, 6.583, 12.038], [6.468, 8.781, 15.201], [0.295, 0.471, 7.891], [10.484, 2.494, 10.86], [10.304, 8.426, 5.947], [3.097, 6.651, 12.517], [1.853, 0.997, 5.852], [10.062, 3.123, 14.899], [5.055, 8.18, 11.99], [2.386, 10.484, 10.567], [5.712, 6.018, 13.125], [9.558, 1.689, 12.149], [9.912, 2.078, 5.965], [6.963, 6.157, 5.909], [6.836, 4.509, 10.798], [0.994, 4.371, 9.171], [3.625, 4.202, 6.01], [1.872, 6.428, 7.409], [1.655, 4.638, 12.773], [7.679, 8.293, 9.347], [3.665, 9.637, 10.071], [5.722, 4.782, 9.662], [9.415, 2.145, 15.967], [3.558, 1.579, 7.779], [3.666, 2.724, 5.32], [10.242, 2.474, 13.413], [5.079, 9.856, 9.309], [2.339, 0.113, 12.17], [4.324, 0.111, 5.705], [2.386, 6.914, 5.926], [5.187, 4.408, 6.378], [7.48, 7.823, 7.812], [8.08, 5.56, 11.042], [4.714, 9.126, 6.25], [2.556, 3.998, 7.234], [9.328, 4.578, 14.934], [8.047, 8.437, 15.701], [2.328, 3.813, 14.089], [0.494, 7.369, 12.413], [6.7, 4.818, 6.755], [1.29, 4.928, 7.645], [9.205, 9.469, 15.068], [8.942, 9.351, 9.422], [6.333, 5.642, 23.692], [1.083, 8.396, 21.931], [9.424, 1.889, 17.997], [1.075, 5.668, 21.74], [8.359, 5.819, 12.573], [1.17, 9.46, 14.231], [0.06, 7.932, 16.762], [4.587, 8.398, 21.919], [4.586, 0.423, 21.734], [6.333, 0.392, 23.687], [4.54, 8.403, 18.542], [2.831, 5.644, 23.686], [9.836, 9.516, 22.229], [8.081, 1.679, 23.324], [3.145, 3.702, 17.494], [8.082, 6.928, 23.321], [0.957, 0.118, 19.624], [10.431, 1.74, 19.736], [6.241, 9.483, 20.105], [4.583, 1.681, 23.318], [4.582, 3.147, 21.929], [4.425, 8.881, 16.445], [6.222, 4.543, 20.092], [9.833, 8.081, 23.756], [8.94, 5.617, 17.613], [9.899, 8.936, 13.134], [6.331, 8.083, 23.743], [4.508, 10.429, 19.439], [4.583, 6.933, 23.313], [9.834, 9.391, 20.01], [6.331, 2.833, 23.753], [0.104, 0.079, 17.687], [1.079, 3.144, 21.928], [9.83, 5.639, 23.692], [8.089, 8.393, 21.931], [8.01, 9.13, 19.153], [9.828, 4.263, 22.221], [9.83, 2.831, 23.749], [5.825, 0.378, 12.904], [5.524, 3.415, 17.325], [5.248, 6.987, 19.759], [2.829, 4.264, 22.221], [2.759, 9.69, 20.148], [2.836, 8.082, 23.742], [10.33, 6.014, 16.205], [9.836, 0.39, 23.7], [8.101, 5.03, 19.227], [2.834, 4.111, 20.09], [2.83, 2.832, 23.748], [2.836, 9.515, 22.218], [8.088, 0.417, 21.743], [4.584, 5.668, 21.736], [8.578, 7.016, 15.103], [1.081, 1.679, 23.32], [2.837, 0.391, 23.685], [4.093, 7.056, 16.044], [4.593, 5.693, 18.462], [6.365, 5.604, 15.818], [4.619, 3.683, 19.224], [6.333, 4.264, 22.223], [8.079, 3.14, 21.929], [1.08, 6.93, 23.32], [5.213, 0.117, 17.474], [7.86, 0.531, 18.302], [8.08, 5.667, 21.74], [1.123, 4.377, 19.04], [1.175, 5.699, 17.693], [0.708, 2.946, 17.696], [1.078, 0.421, 21.74], [9.859, 4.508, 20.019], [6.339, 9.516, 22.218], [4.525, 5.183, 16.376], [6.062, 9.165, 13.245], [1.173, 3.558, 15.236], [2.658, 1.065, 18.458], [2.366, 2.085, 16.91], [2.617, 2.383, 13.307], [5.266, 1.805, 19.357], [8.026, 1.889, 12.091], [3.608, 4.454, 14.751], [6.737, 1.466, 15.687], [7.941, 8.55, 17.29], [10.047, 0.139, 12.188], [7.309, 5.359, 14.208], [7.88, 3.113, 18.339], [4.01, 9.685, 14.472], [7.843, 8.838, 12.81], [6.917, 3.672, 13.99], [6.405, 1.717, 17.409], [6.894, 1.814, 13.67], [1.289, 0.98, 15.509], [3.584, 1.568, 15.564], [1.841, 2.873, 11.582], [2.477, 9.337, 16.708], [0.704, 9.517, 16.191], [2.626, 0.436, 14.129], [7.176, 7.05, 19.422]]}, "structure_after_r2SCAN": {"cell_angstrom": [10.5, 10.5, 29.0], "elements": "O O Si O O O O Si O O O Si O O O Si O Si Si O O O O O O O Si O Si Si O O O Si O O Si O Si O Si O O O O Si O O Si O Si O O O O Si O O Si O O Si Si O O Si Si O Si Si O O O O Hf O O O O O O O O O Hf Hf O Hf Hf O O Hf O Hf O O O Hf O Hf Hf O O O O O O Hf Hf O O O Hf Hf O O Hf O Hf O O Hf O O O Hf O O O O Hf Hf O Hf O O O Hf O O O O Hf Hf Nb O O Nb O O O O O O O Nb O O O O Nb Mg O O Mg O Nb Nb O", "tags": "1000100110000110010010110010011010101111100110011111001110000100111100112212111222122212111221121121212122212211121212112222122111122211211121211111111111111111111111111", "positions_angstrom": [[6.421, 9.157, 9.852], [10.329, 9.98, 5.469], [3.38, 1.358, 6.172], [6.757, 5.049, 8.366], [1.071, 9.784, 9.802], [6.169, 8.656, 5.669], [4.841, 9.188, 7.851], [1.513, 6.295, 12.904], [1.146, 6.283, 14.461], [3.032, 5.545, 5.244], [8.821, 7.913, 5.545], [7.364, 7.682, 6.212], [7.902, 3.769, 6.397], [7.859, 6.989, 10.237], [2.888, 1.668, 10.165], [0.332, 0.782, 6.287], [10.494, 8.426, 7.577], [4.191, 2.055, 9.147], [10.331, 9.633, 8.666], [9.469, 2.91, 8.393], [9.324, 4.852, 10.267], [4.723, 3.605, 8.993], [4.74, 5.848, 10.409], [5.383, 0.986, 9.395], [10.488, 4.592, 6.689], [1.016, 7.548, 5.278], [10.113, 3.631, 9.673], [3.54, 8.05, 5.906], [9.413, 3.357, 6.832], [4.606, 6.55, 11.945], [6.427, 8.663, 14.964], [0.295, 0.471, 7.891], [10.489, 2.467, 10.776], [10.304, 8.426, 5.947], [3.043, 6.573, 12.379], [1.853, 0.997, 5.852], [9.959, 3.023, 14.769], [4.985, 8.134, 11.808], [2.397, 10.45, 10.488], [5.683, 6.026, 13.024], [9.51, 1.615, 11.977], [9.912, 2.078, 5.965], [6.963, 6.157, 5.909], [6.835, 4.5, 10.774], [1.006, 4.365, 9.164], [3.625, 4.202, 6.01], [1.872, 6.428, 7.409], [1.567, 4.568, 12.592], [7.682, 8.299, 9.341], [3.68, 9.631, 10.0], [5.724, 4.772, 9.645], [9.364, 2.027, 15.837], [3.558, 1.579, 7.779], [3.666, 2.724, 5.32], [10.073, 2.395, 13.284], [5.103, 9.869, 9.291], [2.34, 0.024, 12.068], [4.324, 0.111, 5.705], [2.386, 6.914, 5.926], [5.187, 4.408, 6.378], [7.48, 7.823, 7.812], [8.075, 5.557, 10.997], [4.714, 9.126, 6.25], [2.556, 3.998, 7.234], [9.217, 4.469, 14.805], [7.987, 8.32, 15.483], [2.208, 3.725, 13.917], [0.448, 7.293, 12.172], [6.7, 4.818, 6.755], [1.29, 4.928, 7.645], [9.173, 9.343, 14.876], [8.944, 9.348, 9.413], [6.286, 5.311, 23.372], [1.036, 8.065, 21.612], [9.361, 1.754, 17.866], [1.028, 5.337, 21.42], [8.376, 5.817, 12.516], [1.11, 9.352, 14.01], [0.023, 7.826, 16.632], [4.54, 8.067, 21.6], [4.539, 0.092, 21.415], [6.287, 0.061, 23.368], [4.476, 8.2, 18.213], [2.784, 5.312, 23.366], [9.789, 9.185, 21.909], [8.034, 1.348, 23.005], [3.093, 3.526, 17.195], [8.035, 6.597, 23.002], [0.911, -0.144, 19.344], [10.327, 1.426, 19.562], [6.152, 9.202, 19.8], [4.536, 1.35, 22.998], [4.535, 2.815, 21.609], [4.39, 8.697, 16.157], [6.175, 4.253, 19.797], [9.786, 7.75, 23.437], [8.953, 5.476, 17.448], [9.856, 8.856, 12.924], [6.284, 7.752, 23.424], [4.445, 10.219, 19.145], [4.536, 6.602, 22.993], [9.812, 9.092, 19.7], [6.284, 2.502, 23.433], [0.077, -0.026, 17.417], [1.032, 2.812, 21.609], [9.783, 5.308, 23.372], [8.042, 8.062, 21.612], [7.96, 8.958, 18.909], [9.781, 3.932, 21.902], [9.783, 2.5, 23.43], [5.74, 0.344, 12.623], [5.444, 3.18, 17.024], [5.172, 6.824, 19.471], [2.783, 3.933, 21.902], [2.716, 9.402, 19.826], [2.789, 7.751, 23.423], [10.293, 5.915, 16.038], [9.789, 0.059, 23.381], [8.025, 4.835, 19.004], [2.784, 3.841, 19.789], [2.784, 2.501, 23.429], [2.789, 9.184, 21.898], [8.042, 0.086, 21.424], [4.537, 5.337, 21.416], [8.538, 6.904, 14.932], [1.034, 1.348, 23.001], [2.79, 0.06, 23.366], [4.027, 6.877, 15.756], [4.529, 5.481, 18.21], [6.337, 5.451, 15.699], [4.574, 3.431, 18.936], [6.286, 3.933, 21.903], [8.033, 2.808, 21.609], [1.033, 6.599, 23.001], [5.174, -0.078, 17.172], [7.821, 0.348, 18.065], [8.033, 5.336, 21.42], [1.074, 4.322, 18.855], [1.206, 5.581, 17.446], [0.66, 2.821, 17.593], [1.032, 0.09, 21.42], [9.776, 4.2, 19.742], [6.293, 9.184, 21.898], [4.46, 5.02, 16.152], [5.987, 9.144, 13.039], [1.063, 3.489, 15.074], [2.62, 0.905, 18.251], [2.249, 1.93, 16.724], [2.479, 2.291, 13.152], [5.247, 1.57, 19.064], [7.983, 1.796, 11.788], [3.528, 4.34, 14.511], [6.735, 1.288, 15.374], [7.854, 8.388, 17.066], [10.03, 0.082, 12.012], [7.272, 5.261, 14.088], [7.788, 2.952, 18.064], [4.032, 9.559, 14.211], [7.795, 8.838, 12.635], [6.842, 3.602, 13.716], [6.365, 1.508, 17.099], [6.851, 1.748, 13.381], [1.209, 0.895, 15.282], [3.535, 1.429, 15.37], [1.843, 2.877, 11.413], [2.452, 9.257, 16.36], [0.627, 9.382, 15.951], [2.606, 0.331, 13.997], [7.089, 6.817, 19.156]]}, "run_times": ["melt and quench of 2 cells with the learned potential PET-MAD, 64 runs (169 atoms): 3,470 to 7,090 s each on 4 vCPUs (AMD EPYC, Intel Xeon).", "r²SCAN relaxation, 128 runs (169 atoms): 114 to 1,054 s each on 16 vCPUs (AMD EPYC, Intel Xeon).", "HSE06 single point, 4 runs (169 atoms): 475 to 845 s each on 16 vCPUs (AMD EPYC, Intel Xeon)."]}